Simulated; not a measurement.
{"formula": "PrCoGe", "space_group": "P4/nmm", "property": "magnetic ground state among collinear orders", "method": {"name": "r²SCAN", "program": "our DFT code", "known_error": "On metals of V to Ni other than oxides and halides in our tests, it told rightly whether a magnet has a net moment or is an antiferromagnet in 82 of 96, made strong magnets' net moments 14% too large on average, and gave moments to 13 of 22 that have no magnetic order. Its competing phases and elements may have used any of our builds. Put on one zero, their energies agreed within 0.13 meV per atom in nine of ten, but about one magnetic run in fifty ended in another state."}, "notes": ["The moments are spins alone, and a site's is that within a sphere whose radius is about 0.4 of its atom's shortest bond.", "Pr is calculated as trivalent, with its 4f electrons held in the core, so their moment and levels are left out. Its PAW file is pslibrary's, regenerated with an added f projector that was set by agreement with VASP.", "r²SCAN puts the magnetic metals Cr, Fe and Co too low in energy beside many of their compounds, so one that has been made can seem unstable, most of all where that element is among its competing phases.", "Plain r²SCAN's moments in the antiferromagnetic metals that we tested were about right where the measured ones are large, but 1 to 2 μB too high where those are about 2 μB or less. Plain r²SCAN also gives moments, small or large, to many metals that have no magnetic order."], "caution": "Some of these results are doubtful; see the notes after them.", "structure": {"origin_choice": 2, "cell": {"a": 4.295, "c": 6.671}, "sites": [["Pr", "2c", 0.25, 0.25, 0.3063], ["Co", "2a", 0.75, 0.25, 0], ["Ge", "2c", 0.25, 0.25, 0.8126]], "relaxed_in": "r²SCAN", "starting_structure": "a measured one from the Crystallography Open Database"}, "values": {"magnetic_order_without_4f_moments": "antiferromagnetic", "kind_of_order_is_decided_in_this_method": true, "net_moment_without_4f_moments_μB_per_formula_unit": 0.0, "site_moments_without_4f_moments_μB": {"Pr": [0.05, -0.05, 0.0], "Co": [1.51, -1.51], "Ge": [0.04, -0.04, 0.0]}, "list_of_orders": [{"order": "spins opposed in 1/4 of the Co–Co pairs at 3.05 Å and half at 6.61 Å", "energy_meV_per_magnetic_atom": -22}, {"order": "spins opposed in 1/4 of the Co–Co pairs at 3.05 Å and all at 6.61 Å", "energy_meV_per_magnetic_atom": -19.1}, {"order": "spins opposed in half of the Co–Co pairs at 3.05 Å and all at 6.61 Å", "energy_meV_per_magnetic_atom": -7.3}, {"order": "spins opposed in half of the Co–Co pairs at 3.05 Å and half at 6.61 Å", "energy_meV_per_magnetic_atom": -6.0}, {"order": "parallel spins", "energy_meV_per_magnetic_atom": 0}, {"order": "spins opposed in all of the Co–Co pairs at 3.05 Å and all at 6.61 Å", "energy_meV_per_magnetic_atom": 58}]}, "measured": ["Measurements find no magnetic order, down to 1.6 K, by magnetic susceptibility and neutron diffraction, on a powder (Welter et al., Journal of Alloys and Compounds, 1993). The calculation holds the 4f electrons of Pr in the core, and so leaves out their moments."], "ground_state": {"method": "r²SCAN", "program": "our DFT code", "energy_above_hull_meV_per_atom": 33}, "notes_on_the_results": {"notes": ["By their coarse meshes of k-points, the list's energies can be several meV off.", "Spins are opposed in 1/4 of the Co–Co pairs at 3.04 Å and in half at 4.29 Å. The spins form (110) layers 3.0 Å apart, two up and two down.", "This is the lowest state found from 12 collinear starts and from another calculation's result. The list's distances and energies, per Co, are from rougher runs with fewer k-points, on the structure relaxed from parallel spins. The order that ends lowest has 1/4 at 3.05 Å and none at 6.61 Å opposed. With the two compared states relaxed and with the full k-points, this state lies 36 meV per Co below parallel spins. The order that is lowest in the list ends 5.6 meV per Co above this one. The list leaves out further states.", "In its magnetic order, a distortion shifts atoms by up to 0.04 Å, which is averaged out in the structure that is given.", "The search for the ground state also went on from the structure and moments of another calculation of this crystal, which had ended lower than its usual starts, and whose times aren't counted here. That calculation began from its own structure, in space group P4/nmm, which may have been a measured one."]}}